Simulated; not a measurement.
{"formula": "LiVCl3", "space_group": "C2/m", "property": "magnetic ordering temperature, exchange couplings and magnons", "method": {"name": "r²SCAN+U (U = 1 eV on V) fit to collinear orders' energies, with a classical Monte Carlo", "program": "The DFT code and UppASD 6.0.2", "known_error": "On oxides and fluorides with a U it was mostly too low, and came within a quarter of the measured ordering temperature for 7 of 9 in our first test but only 1 of 11 in a second, where it gave 0.1 to 2 times the measured one, and it was far too high for a ferromagnetic iodide."}, "notes": ["These values belong to the calculated collinear order, which may well not be the real one, and another order would have others.", "The couplings are from the energies of collinear orders, with the relaxed crystal held. 19 runs were made, in cells of up to 20 atoms. The k-meshes have 24 to 48 points.", "The model leaves out anisotropy, which can hold a collinear order against a small gain.", "The Curie–Weiss temperature is much rougher than an ordering temperature, and can have the wrong sign where couplings compete.", "A coupling's neighbours are the number of such pairs that an atom of its first site has, on average.", "With the same couplings, quantum spins S would have mean-field and Curie–Weiss temperatures (S + 1)/S times as large as these classical ones.", "With a U the couplings and magnons may still be too strong. Classical spins order too low, which can hide that in the temperature.", "The remaining notes are on the crystal's structure and ground state.", "In our tests on five chlorides and bromides, the gap in r²SCAN with a U was up to 1.5 eV too narrow.", "r²SCAN+U can choose the wrong magnetic order, or give one to a crystal that really has none."], "caution": "Some of these results are doubtful; see the notes after them.", "structure": {"cell": {"a": 6.422, "b": 11.018, "c": 6.511, "beta": 112.88}, "sites": [["Li", "4i", 0.1458, 0, 0.3456], ["V", "4g", 0, 0.3312, 0], ["Cl", "4i", 0.2579, 0, 0.7552], ["Cl", "8j", 0.2305, 0.3238, 0.7675]], "relaxed_in": "r²SCAN+U (U = 1 eV on V)", "starting_structure": "a calculated one from the Alexandria database"}, "values": {"neel_temperature_K": null, "mean_field_temperature_K": null, "curie_weiss_temperature_K": -37, "model_keeps_the_order": false, "magnon_bandwidth_meV": null, "mean_spins_with_what_they_induce_μB": {"V": 3.0}, "chief_couplings": [{"pair": "V–V", "distance_Å": 3.68, "neighbours": 2, "spins": "opposed", "J_meV": -2.17}, {"pair": "V–V", "distance_Å": 3.72, "neighbours": 1, "spins": "opposed", "J_meV": -5.07}, {"pair": "V–V", "distance_Å": 6.3, "neighbours": 2, "spins": "opposed", "J_meV": 0.05}, {"pair": "V–V", "distance_Å": 6.38, "neighbours": 4, "spins": "parallel", "J_meV": 0.02}, {"pair": "V–V", "distance_Å": 7.15, "neighbours": 2, "spins": "parallel", "J_meV": -0.07}, {"pair": "V–V", "distance_Å": 7.3, "neighbours": 1, "spins": "opposed", "J_meV": -0.18}, {"pair": "V–V", "distance_Å": 7.5, "neighbours": 2, "spins": "opposed", "J_meV": -0.02}]}, "ground_state": {"method": "r²SCAN+U", "program": "dft", "energy_above_hull_meV_per_atom": 23, "magnetic_order": "antiferromagnetic"}, "notes_on_the_results": {"notes": ["They are fitted to E = −Σ J e·e over pairs of unit vectors, so a positive J favours parallel spins. There are 9 couplings, out to 7.5 Å, which take in those of longer bonds. Of the couplings, 2 are too small to tell from none, and taken as none. The fit has no separate term for one bond within that reach, at 7.42 Å, so its coupling is either missing or taken in by others. The fit misses the energies by 0.03 meV per spin, where those energies span 9.7 meV per spin.", "All of one atom's couplings add up to: V +9.48 meV. In such a sum each counts as positive where it favours this order. In the model, parallel spins lie 9.5 meV per spin above this order, with the structure held.", "Cooled in UppASD, the model ends in another collinear order, 0.19 meV per spin below this order. That gain is 3.8% of the cooled state's energy. In that state the V–V pairs at 6.30 Å that are opposed in this order have a mean cosine of +1.00, and the V–V pairs at 7.15 Å that are parallel in this order have a mean cosine of −1.00.", "In a classical Monte Carlo (UppASD) the cooled state orders at 17 K, against 38 K in mean field. Since that state isn't the collinear order that was calculated, neither of its temperatures is given as a value."]}, "run_times": {"this_property": ["r²SCAN+U single point, 11 runs (spin-polarised): from 11 s to 30 s (both of those: 20 atoms, 24 k-points) on 4 vCPUs, summing to 4.2 min.", "r²SCAN+U single point, 8 runs (20 atoms, 24 k-points, spin-polarised): 8 to 21 s each on 16 vCPUs (Intel Xeon), summing to 99 s.", "UppASD, classical Heisenberg Monte Carlo temperature scan with the model's ground state (2 spins and 14 couplings per cell, supercells of some thousands of spins): 26 s on 16 vCPUs (Intel Xeon).", "Together these used 50 vCPU-minutes."]}}